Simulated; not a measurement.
{"title": "Al dissolved in Rh", "series": ["Al in elemental metals, on the host's site", "Guests in Rh, on the host's site"], "method": "Plane-wave PAW DFT in our DFT code, in a neutral periodic cell of the ideal crystal, of fixed size, at 0 K, with no zero-point energy or spin–orbit coupling. The learned potential PET-OMat-S 1.0 proposed starting structures, and gives none of the values. r²SCAN relaxed them with quicker settings: a 2×2×2 k-mesh, a smearing of 0.2 eV, coarser grids, larger cores for a host's late metals, and plane waves that fade out around 390 eV. r²SCAN's energies are single points at those structures, on a 6×6×6 mesh (interpolated from a coarser one) with that cutoff at 450 eV and a search for lower electronic and magnetic states, and are extrapolated from a smearing of 0.1 eV to none. PBEsol, RPBE and optB86b-vdW gave single points on the coarse mesh, with spin only where r²SCAN has moments and with those structures stretched to each one's own lattice, and take r²SCAN's correction for the mesh.", "definitions": "A solution energy is that of putting one guest atom in the crystal, and is positive where that costs energy. The guest comes from face-centred cubic Al. A removed host atom joins the host. A relaxation volume is by how much the defect would swell a free crystal, from the cell's pressure. The strain energy is roughly what that swelling would take off the solution energy, and hasn't been taken off. A route's highest saddle includes the making of any vacancy, and so is its activation energy in equilibrium, along its easiest direction. Routes and sites that aren't listed aren't compared, and may be lower.", "known_errors": "These solution energies haven't been checked against measurements. In metals, solutes' activation energies by vacancies were on average 6% off the measured ones, and their differences 74%. That misses our mark for the differences. In tests, a final mesh 1.6 times as dense moved 9 solution energies by 0.03 eV on average (0.9% of their size, and 0.06 eV at most). Cells of twice the size moved 15 solution energies by 0.05 eV on average (1.4% of their size, and 0.19 eV at most). VASP in our DFT code's place moved 9 solution energies by 0.01 eV on average (0.3% of their size, and 0.03 eV at most).", "host": {"name": "Rh", "structure": "face-centred cubic", "space_group": "Fm-3m (225)", "r²SCAN lattice constants, Å": [3.801, 3.801, 3.801], "r²SCAN bulk modulus, GPa": 280, "supercell": "108 sites, at least 11.4 Å from their images"}, "sites": {"on the Rh site": {"solution energy, eV": {"r²SCAN": -2.0, "PBEsol": -1.81, "RPBE": -1.85, "optB86b-vdW": -1.82}, "agreement": "r²SCAN, PBEsol, RPBE and optB86b-vdW put it from -2.00 to -1.81 eV, a spread of 9% of r²SCAN's value.", "in r²SCAN": {"guest's nearest atoms' distances, Å": {"Rh": [2.68, 2.68, 2.68, 2.68, 2.68, 2.68, 2.68, 2.68, 2.68, 2.68, 2.68, 2.68]}, "guest's Bader charge, e": 2.12, "guest's Bader volume, Å³": 5.0, "guest's moment, μB": 0.0, "relaxation volume, Å³": -0.2, "those distances in the perfect crystal, Å": {"Rh": [2.69, 2.69, 2.69, 2.69, 2.69, 2.69, 2.69, 2.69, 2.69, 2.69, 2.69, 2.69]}, "guest's distance from the site, Å": 0.0, "largest move of a host atom, Å": 0.01, "strain energy of the fixed cell, eV": 0.0, "atoms around the guest (x y z from it, Å)": "Rh 1.89 1.89 0.00; Rh 1.89 0.00 1.89; Rh 0.00 1.89 1.89; Rh 0.00 1.89 -1.89; Rh 1.89 0.00 -1.89; Rh -1.89 1.89 0.00; Rh 1.89 -1.89 0.00; Rh 0.00 -1.89 1.89; Rh -1.89 0.00 1.89; Rh 0.00 -1.89 -1.89; Rh -1.89 0.00 -1.89; Rh -1.89 -1.89 0.00"}}}, "compared": {"each route's highest saddle over the guest on its lowest site, eV": {"by vacancies": {"r²SCAN": 3.49, "PBEsol": 3.94, "RPBE": 3.22, "optB86b-vdW": 3.64}}}, "run_times": ["r²SCAN relaxation of the perfect supercell, in our DFT code (108 atoms): 53 s on 16 vCPUs (AMD EPYC).", "r²SCAN single points at the full cutoff, on the fine mesh with a search for lower electronic states, and on the coarse mesh, in our DFT code, 2 runs (108 atoms): 690 to 1,343 s each on 16 vCPUs (AMD EPYC).", "single points in PBEsol, RPBE, optB86b-vdW, in our DFT code, 2 runs (108 atoms): 174 to 266 s each on 8 vCPUs (AMD EPYC).", "relaxations of a reference crystal or molecule in each functional, in our DFT code, 4 runs (1 to 4 atoms): 5 to 12 s each on 8 vCPUs (AMD EPYC).", "a search for single sites' forms with the learned potential PET-OMat-S 1.0, which only proposes structures (108 atoms): 90 s on 4 vCPUs (AMD EPYC).", "r²SCAN relaxations of one site, in our DFT code (108 atoms): 93 s on 8 vCPUs (AMD EPYC)."]}